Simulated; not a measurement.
{"formula": "Nb6Mo5Mn", "space_group": "Immm", "property": "orbital make-up of the electronic states", "method": {"name": "r²SCAN, with Löwdin's projections of the states", "program": "our DFT code", "known_error": "In our tests on 61 crystals, our DFT code and VASP agreed within 0.05 eV on a centre and 1 point on a share nine times in ten, but another choice of orbitals often changes a share by 10 to 60% of itself, and typically moves a centre by 0.1 eV, or by 0.3 for an early metal's d and 0.7 for a metal's p."}, "notes": ["Our DFT code projects the states on free atoms' orbitals, made orthogonal by Löwdin's method, and our own script averages over energy, so counts and shares are approximate.", "A shell's centre is the mean energy of the middle 80% of its filled states, over all its element's atoms, and its marks are the means around their 10% and 90% points. Its count includes its share of the bonds, so a formally empty shell has one too.", "Energies are from the Fermi level, and states are counted down to −12 eV, or −17 for Nb 4d and Mo 4d. A shell may have gaps between its marks, so its centre is a mean and needn't be a level. Weight in a distant band can pull a mark far out, and the centre too.", "Densities of states are of both spins, and are converged to about 5%, except beside narrow peaks and in dips. Those at the Fermi level are averaged over about 0.1 eV, so beside a steep edge they take in its tail.", "The rest of the states lies in shells that aren't named, such as most elements' outer s, or in no orbital, as between the atoms. Most metals' empty p shells aren't projected on, so their neighbours' counts and shares take in part of that weight.", "The remaining notes are on the crystal's structure and ground state.", "r²SCAN can give a metal moments that are too large, or that the real one lacks, and can choose the wrong order."], "values": {"filled_shells": {"Nb 4d": {"electrons_per_atom": 4.2, "centre_eV": -2.21, "lower_mark_eV": -3.9, "upper_mark_eV": -0.6}, "Mo 4d": {"electrons_per_atom": 5.3, "centre_eV": -2.09, "lower_mark_eV": -3.8, "upper_mark_eV": -0.6}, "Mn 3d": {"electrons_per_atom": 5.6, "centre_eV": -2.57, "lower_mark_eV": -3.8, "upper_mark_eV": -0.7}}, "states_at_the_fermi_level_per_eV_per_atom": 0.63, "mean_states_per_eV_per_atom_in_ranges_from_the_fermi_level": {"−1.5 to 0 eV": 1.16, "−0.3 to 0 eV": 0.69, "0 to 0.3 eV": 0.61, "0 to 1.5 eV": 0.6}, "shares_at_the_fermi_level_percent": {"Nb 4d": 36, "Mo 4d": 34, "Mn 3d": 13, "the rest": 17}, "states_at_the_fermi_level_per_eV_per_atom_of_its_element": {"Nb 4d": 0.46, "Mo 4d": 0.51, "Mn 3d": 0.95}}, "structure": {"cell": {"a": 4.531, "b": 6.42, "c": 13.65}, "sites": [["Nb", "4g", 0, 0.2467, 0], ["Nb", "8l", 0, 0.2517, 0.3321], ["Mo", "2b", 0, 0.5, 0.5], ["Mo", "4i", 0, 0, 0.1672], ["Mo", "4j", 0.5, 0, 0.3372], ["Mn", "2c", 0.5, 0.5, 0]], "relaxed_in": "r²SCAN", "starting_structure": "a calculated one from the Alexandria database"}, "ground_state": {"method": "r²SCAN", "program": "our DFT code", "energy_above_hull_meV_per_atom": 26, "magnetic_order": "antiferromagnetic"}, "notes_on_the_results": {"notes": ["Within 1.5 eV of the Fermi level the density of states, per eV and atom and averaged over about 0.1 eV, is highest (1.60) at −0.90 eV. Within 1.5 eV of the Fermi level it is lowest (0.47) at +0.90 eV."]}, "run_times": {"this_property": ["Our DFT code, r²SCAN single point with density of states (24 atoms, 144 k-points, 750-point k-mesh for the density of states, spin-polarised): 2.6 min on 16 vCPUs (AMD EPYC)."]}}